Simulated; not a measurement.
{"formula": "BaZn2", "space_group": "C2/m", "property": "orbital make-up of the electronic states", "method": {"name": "r²SCAN, with Löwdin's projections of the states", "program": "our DFT code", "known_error": "In our tests on 61 crystals, our DFT code and VASP agreed within 0.05 eV on a centre and 1 point on a share nine times in ten, but another choice of orbitals often changes a share by 10 to 60% of itself, and typically moves a centre by 0.1 eV, or by 0.3 for an early metal's d and 0.7 for a metal's p."}, "notes": ["Our DFT code projects the states on free atoms' orbitals, made orthogonal by Löwdin's method, and our own script averages over energy, so counts and shares are approximate.", "A shell's centre is the mean energy of the middle 80% of its filled states, over all its element's atoms, and its marks are the means around their 10% and 90% points. Its count includes its share of the bonds, so a formally empty shell has one too.", "In our tests against measurement (in arXiv:1505.05245 and arXiv:2007.11150), r²SCAN put the d states of Zn and Cd 1.6 to 3.2 eV too high.", "Energies are from the Fermi level, and states are counted down to −17 eV. A shell may have gaps between its marks, so its centre is a mean and needn't be a level. Weight in a distant band can pull a mark far out, and the centre too.", "Densities of states are of both spins, and are converged to about 5%, except beside narrow peaks and in dips. Those at the Fermi level are averaged over about 0.1 eV, so beside a steep edge they take in its tail.", "The empty d shell of Ba is projected on for the shares, and not for the counts.", "The d shell of Ba is wide enough to take in part of the neighbours' states, so its weight at the Fermi level can be too high.", "These states are calculated without spin–orbit coupling, which would split Ba 5p."], "caution": "Some of these results are doubtful; see the notes after them.", "structure": {"cell": {"a": 10.66, "b": 4.629, "c": 6.929, "beta": 96.13}, "sites": [["Ba", "4i", 0.1223, 0, 0.3148], ["Zn", "4i", 0.1881, 0, 0.8509], ["Zn", "4i", 0.3998, 0, 0.0939]], "relaxed_in": "r²SCAN", "starting_structure": "a calculated one from the Alexandria database"}, "values": {"filled_shells": {"Ba 5p": {"electrons_per_atom": 6.0, "centre_eV": -14.12, "lower_mark_eV": -14.4, "upper_mark_eV": -13.9}, "Zn 3d": {"electrons_per_atom": 10.0, "centre_eV": -7.27, "lower_mark_eV": -7.7, "upper_mark_eV": -6.9}}, "states_at_the_fermi_level_per_eV_per_atom": 0.47, "mean_states_per_eV_per_atom_in_ranges_from_the_fermi_level": {"−1.5 to 0 eV": 0.54, "−0.3 to 0 eV": 0.77, "0 to 0.3 eV": 0.43, "0 to 1.5 eV": 0.57}, "shares_at_the_fermi_level_percent": {"Ba 5d": 53, "Zn 3d": 1, "the rest": 46}, "states_at_the_fermi_level_per_eV_per_atom_of_its_element": {"Ba 5d": 0.74, "Zn 3d": 0.005}}, "ground_state": {"method": "r²SCAN", "program": "our DFT code", "energy_above_hull_meV_per_atom": 41, "magnetic_order": "none"}, "notes_on_the_results": {"notes": ["Within 1.5 eV of the Fermi level the density of states, per eV and atom and averaged over about 0.1 eV, is highest (0.92) at +0.75 eV. It stays above half of that from +0.18 to +1.03 eV. Within 1.5 eV of the Fermi level it is lowest (0.24) at the lower end of that range.", "The rest of the states lies in shells that aren't named, such as most elements' outer s, or in no orbital, as between the atoms. At the Fermi level it is so large that the named shells are a poor description. Most metals' empty p shells aren't projected on, so their neighbours' counts and shares take in part of that weight.", "The remaining notes are on the crystal's structure and ground state.", "Another structure of this formula, one from the Materials Project in space group C2/c, lies 16 meV per atom below the crystal."]}, "run_times": {"this_property": ["Our DFT code, r²SCAN single point with density of states, 2 runs (6 atoms, 405 k-points, 2,560-point k-mesh for the density of states): 36 to 47 s each on 16 vCPUs (Intel Xeon).", "Of these, the runs added for the analysis of the shells (methods run: r²SCAN) used 13 vCPU-minutes.", "Of these, the runs added for the analysis of the Fermi level (methods run: r²SCAN) used 9.6 vCPU-minutes.", "A calculation may also rest on runs that weren't added for it."]}}